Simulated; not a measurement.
{"material": "NaGe6As6", "space_group": "C2/m (12)", "method": "Plane-wave PAW DFT in our DFT code, on a perfect, fully ordered crystal, which may really be disordered, or stable only at another pressure or temperature. The main method, r²SCAN, relaxed it at 0 K within its space group, and searched its primitive cell for a lower electronic or magnetic state. Its Fermi surface is in r²SCAN, PBEsol, LAK (the meta-GGA of Lebeda, Aschebrock and Kümmel), HSE06 and r²SCAN with spin–orbit coupling, all from that structure and any moments, with no further search. Spin–orbit coupling is left out unless it's named. The interpolated bands were cut into sheets at a row of energies, for a thermal mean at 295 K, and Chambers's formula was summed over the electrons' semiclassical orbits on them, without magnetic breakdown. Except in any section on phonons, the scattering isn't calculated. Every state is assumed to have either the same mean free path λ or the same relaxation time, whose size then cancels from the weak-field Hall coefficient. In r²SCAN with spin–orbit coupling the sheets are the program's coarser ones, since the run with the usual ones failed. The Hall tensors for assumed scattering in r²SCAN with spin–orbit coupling, at 295 K, and any bands' parts of them, come instead from further runs, in which our own code summed the weak-field limit of Chambers's formula over the sheets' triangles, with no orbits. Those sheets were cut at the usual accuracy, though in r²SCAN with spin–orbit coupling without the program's optional refinement.", "definitions": "The Hall tensor R is that of E = (R B) × J, and is negative for electrons. Its mean is a third of its trace. The Hall density is 1/|eR|, from that mean, and counts the carriers only for a single round pocket. ρλ is the resistivity times an equal path, and its mean is that of the mean conductivity. The Hall mobility is the size of the mean R over the mean resistivity, so in an anisotropic metal it mixes directions. It's left out where the anisotropy is extreme, or puts it above the mobility for every choice of axes. The ballistic conductance is per area of the named plane. x lies along a, y in the plane of a and b, and z at right angles to both.", "tests": "Our tests, as shares of a Hall tensor's largest component (or of 0.5e-10 m³/C, if that is more), for assumed scattering: in the main method, finer meshes and sheets moved about 4,000 metals' tensors at 0 K by a median 0.3%, about one in 100 by over 10%, and the worst by 56%. Our own sum over the triangles stands in for the orbits where the usual sheets failed, where ρλ differs over tenfold between directions, or where the tensors at 0 and 295 K lie very far apart. In PBEsol, VASP with BoltzTraP2 repeated 131 cells of up to 8 atoms within a median 2.5% for equal paths and 5% for equal times, though a tenth were over about 20% off, and the worst 73%. The finer settings moved the mean transverse magnetoresistance at 100 T nm by a median 0.3% of itself and up to 20%, where it's over 0.001%. HSE06's k-mesh is twice as coarse as the others', and neither it nor the phonons' meshes were tested.", "lab_check": "Our Hall coefficients missed their lab check, which was fixed beforehand for equal paths. In 15 nonmagnetic compounds at room temperature, two of them silicides and none an aluminide, the main method's differed from the measured ones by a median 59%, with one sign wrong, and 5 of 14 elements' signs were wrong too. For equal times the compounds' differed by 57%, with no sign wrong. With the phonons' own scattering they differed by 39%, with no sign wrong, in the 14 that gave a value. Most of the measurements are of films or were read off figures, and three doubtful ones were left out. Other studies of three of our worst misses, which we looked for only afterwards, differ from those used by up to tenfold and lie nearer to ours, so these figures may overstate our errors up to twofold.", "doubts": ["Some of these results are doubtful; see the notes after them."], "with_the_phonons'_scattering": "Its phonons weren't calculated, so its stability is unchecked too.", "Hall_coefficient_at_295_K_for_assumed_scattering_1e-10_m3_C": {"r²SCAN": {"equal_mean_free_paths": {"xx": -18.8, "xz": 0.363, "yy": -0.649, "zx": 1.54, "zz": -12.2, "mean": -10.5}, "equal_relaxation_times": {"xx": -14.9, "xz": -1.6, "yy": 2.22, "zx": -0.972, "zz": -12.7, "mean": -8.46}}, "PBEsol": {"equal_mean_free_paths": {"xx": -18.0, "xz": 0.958, "yy": -1.76, "zx": 2.09, "zz": -10.9, "mean": -10.2}, "equal_relaxation_times": {"xx": -15.2, "xz": -1.61, "yy": 0.453, "zx": -0.758, "zz": -12.0, "mean": -8.91}}, "LAK": {"equal_mean_free_paths": {"xx": -17.5, "xz": 0.185, "yy": -0.578, "zx": 1.03, "zz": -12.6, "mean": -10.2}, "equal_relaxation_times": {"xx": -14.0, "xz": -1.51, "yy": 3.26, "zx": -1.09, "zz": -12.5, "mean": -7.76}}, "HSE06": {"equal_mean_free_paths": {"xx": -19.2, "xz": 0.595, "yy": -0.932, "zx": 1.9, "zz": -12.0, "mean": -10.7}, "equal_relaxation_times": {"xx": -14.8, "xz": -1.24, "yy": 2.45, "zx": -0.451, "zz": -12.2, "mean": -8.21}}, "r²SCAN with spin–orbit coupling": {"equal_mean_free_paths": {"xx": -18.9, "xz": 0.308, "yy": -0.467, "zx": 1.53, "zz": -12.1, "mean": -10.5}, "equal_relaxation_times": {"xx": -15.1, "xz": -1.66, "yy": 2.42, "zx": -0.982, "zz": -12.7, "mean": -8.45}}}, "its_mean_for_equal_paths": {"sign": "All 5 methods with a value have it negative, though they share that assumption.", "range_across_methods_1e-10_m3_C": 0.5, "as_percent_of_their_mean_size": 4.8}, "from_that_mean": {"r²SCAN": {"sign": "as of electrons", "Hall_density_1e22_per_cm3": 0.593, "Hall_density_per_atom": 0.143, "Hall_mobility_for_each_nm_of_path_cm2_V_s": 2.84}, "PBEsol": {"sign": "as of electrons", "Hall_density_1e22_per_cm3": 0.611, "Hall_density_per_atom": 0.147, "Hall_mobility_for_each_nm_of_path_cm2_V_s": 2.83}, "LAK": {"sign": "as of electrons", "Hall_density_1e22_per_cm3": 0.61, "Hall_density_per_atom": 0.147, "Hall_mobility_for_each_nm_of_path_cm2_V_s": 2.75}, "HSE06": {"sign": "as of electrons", "Hall_density_1e22_per_cm3": 0.584, "Hall_density_per_atom": 0.141, "Hall_mobility_for_each_nm_of_path_cm2_V_s": 2.91}, "r²SCAN with spin–orbit coupling": {"sign": "as of electrons", "Hall_density_1e22_per_cm3": 0.594, "Hall_density_per_atom": 0.143, "Hall_mobility_for_each_nm_of_path_cm2_V_s": 2.82}}, "by_band_in_r²SCAN_for_equal_paths": {"about": "The bands near the Fermi level, upwards in energy, but for those with next to no part. Two that a screw axis sticks together on a face of the zone count as one.", "bands": [{"percent_of_the_conductivity": 63.0, "part_of_the_mean_Hall_coefficient_1e-10_m3_C": 0.778}, {"percent_of_the_conductivity": 32.2, "part_of_the_mean_Hall_coefficient_1e-10_m3_C": -8.01}, {"percent_of_the_conductivity": 4.7, "part_of_the_mean_Hall_coefficient_1e-10_m3_C": -3.29}]}, "magnetoresistance": {"about": "The rise of the resistivity in a field, in % and to no finer than 0.001, for equal paths. It depends only on the field times the path. A mean is over fields and currents along x, y and z. These values have no lab check.", "transverse_mean": {"r²SCAN": {"100 T nm": 2.1, "1000 T nm": 61.0}, "PBEsol": {"100 T nm": 2.2, "1000 T nm": 62.0}, "LAK": {"100 T nm": 2.1, "1000 T nm": 60.0}, "HSE06": {"100 T nm": 2.1, "1000 T nm": 60.0}, "r²SCAN with spin–orbit coupling": {"100 T nm": 2.0, "1000 T nm": 60.0}}, "longitudinal_mean": {"r²SCAN": {"100 T nm": 1.0, "1000 T nm": 22.0}, "PBEsol": {"100 T nm": 1.1, "1000 T nm": 24.0}, "LAK": {"100 T nm": 1.0, "1000 T nm": 22.0}, "HSE06": {"100 T nm": 1.0, "1000 T nm": 22.0}, "r²SCAN with spin–orbit coupling": {"100 T nm": 0.96, "1000 T nm": 22.0}}, "in_r²SCAN_at_100_T_nm": {"field along x": {"current along x": 1.5, "current along y": 1.5, "current along z": 3.6}, "field along y": {"current along x": 2.0, "current along y": 0.38, "current along z": 1.6}, "field along z": {"current along x": 3.0, "current along y": 1.0, "current along z": 1.3}}}, "Fermi_surface": {"r²SCAN": {"rho_lambda_1e-16_ohm_m2": {"xx": 51.9, "xz": 9.95, "yy": 23.7, "zx": 9.95, "zz": 55.4, "mean": 37.1}, "mean_speed_1e5_m_s": 4.67, "ballistic_conductance_1e15_S_m2": {"(001)": 0.157, "(100)": 0.16, "(010)": 0.268, "(110)": 0.266, "(101)": 0.146, "(011)": 0.249, "(111)": 0.247}}, "PBEsol": {"rho_lambda_1e-16_ohm_m2": {"xx": 48.6, "xz": 9.11, "yy": 23.4, "zx": 9.11, "zz": 53.6, "mean": 36.0}, "mean_speed_1e5_m_s": 4.78, "ballistic_conductance_1e15_S_m2": {"(001)": 0.161, "(100)": 0.167, "(010)": 0.273, "(110)": 0.27, "(101)": 0.152, "(011)": 0.254, "(111)": 0.251}}, "LAK": {"rho_lambda_1e-16_ohm_m2": {"xx": 51.4, "xz": 9.1, "yy": 24.3, "zx": 9.1, "zz": 53.3, "mean": 37.3}, "mean_speed_1e5_m_s": 4.47, "ballistic_conductance_1e15_S_m2": {"(001)": 0.16, "(100)": 0.16, "(010)": 0.264, "(110)": 0.261, "(101)": 0.149, "(011)": 0.246, "(111)": 0.244}}, "HSE06": {"rho_lambda_1e-16_ohm_m2": {"xx": 50.8, "xz": 11.0, "yy": 23.2, "zx": 11.0, "zz": 57.7, "mean": 36.7}, "mean_speed_1e5_m_s": 5.05, "ballistic_conductance_1e15_S_m2": {"(001)": 0.153, "(100)": 0.161, "(010)": 0.272, "(110)": 0.27, "(101)": 0.144, "(011)": 0.253, "(111)": 0.25}}, "r²SCAN with spin–orbit coupling": {"rho_lambda_1e-16_ohm_m2": {"xx": 52.4, "xz": 10.1, "yy": 23.7, "zx": 10.1, "zz": 55.7, "mean": 37.2}, "mean_speed_1e5_m_s": 4.63, "ballistic_conductance_1e15_S_m2": {"(001)": 0.156, "(100)": 0.158, "(010)": 0.268, "(110)": 0.265, "(101)": 0.145, "(011)": 0.249, "(111)": 0.246}}}, "at_0_K": {"Hall_coefficient_1e-10_m3_C": {"r²SCAN": {"equal_mean_free_paths": {"xx": -19.4, "xz": -0.906, "yy": 0.699, "zx": 0.102, "zz": -14.0, "mean": -10.9}, "equal_relaxation_times": {"xx": -14.1, "xz": -1.8, "yy": 2.93, "zx": -1.28, "zz": -12.7, "mean": -7.95}}}, "largest_change_of_a_component_with_finer_meshes_and_sheets_in_r²SCAN": {"equal_mean_free_paths": {"1e-10_m3_C": 0.034, "percent_of_the_largest_component": 0.2}, "equal_relaxation_times": {"1e-10_m3_C": 0.018, "percent_of_the_largest_component": 0.1}}}, "copper_calculated_likewise": {"Hall_coefficient_at_295_K_1e-10_m3_C": {"with_the_phonons'_scattering": {"r²SCAN": -0.399, "PBEsol": -0.389, "RPBE": -0.477}, "equal_mean_free_paths": {"r²SCAN": -0.357, "PBEsol": -0.358, "LAK": -0.35, "HSE06": -0.375}, "equal_relaxation_times": {"r²SCAN": -0.452, "PBEsol": -0.453, "LAK": -0.444, "HSE06": -0.472}}, "transverse_magnetoresistance_at_100_T_nm_percent": {"r²SCAN": 0.027, "PBEsol": 0.027, "LAK": 0.027, "HSE06": 0.028}}, "structure_in_r²SCAN": {"conventional_cell": {"lengths_A": [22.1921, 3.8159, 7.423], "angles_deg": [90.0, 93.66, 90.0]}, "primitive_vectors_A": [[11.0961, -1.908, 0.0], [11.0961, 1.908, 0.0], [-0.4732, 0.0, 7.4079]], "fractional_sites": [["Na", 0.0, 0.0, 0.0], ["Ge", 0.0536, 0.0536, 0.4696], ["Ge", 0.9464, 0.9464, 0.5304], ["Ge", 0.3192, 0.3192, 0.3308], ["Ge", 0.6808, 0.6808, 0.6692], ["Ge", 0.3186, 0.3186, 0.6697], ["Ge", 0.6814, 0.6814, 0.3303], ["As", 0.1173, 0.1173, 0.7573], ["As", 0.8827, 0.8827, 0.2427], ["As", 0.22, 0.22, 0.1583], ["As", 0.78, 0.78, 0.8417], ["As", 0.4287, 0.4287, 0.7332], ["As", 0.5713, 0.5713, 0.2668]]}, "notes_on_the_results": {"doubts": ["For a field along at least one axis, the Hall coefficient's sign depends on the scattering.", "In r²SCAN its ρλ differs 2.7-fold between directions, so a polycrystal's Hall coefficient can lie far from this mean."]}, "run_times": ["r²SCAN relaxation of the crystal, with a search for lower electronic states, in our DFT code (13 atoms): 1,024 s on 32 vCPUs (Intel Xeon).", "r²SCAN Fermi sheets at 295 K, with their orbits in a magnetic field, in our DFT code (13 atoms): 374 s on 16 vCPUs (Intel Xeon).", "r²SCAN Fermi sheets at 0 K, with their orbits in a magnetic field, in our DFT code, 2 runs (13 atoms): 128 to 199 s each on 16 vCPUs (AMD EPYC, Intel Xeon).", "PBEsol Fermi sheets at 295 K, with their orbits in a magnetic field, in our DFT code (13 atoms): 778 s on 16 vCPUs (Intel Xeon).", "LAK Fermi sheets at 295 K, with their orbits in a magnetic field, in our DFT code (13 atoms): 194 s on 16 vCPUs (AMD EPYC).", "HSE06 Fermi sheets at 295 K, with their orbits in a magnetic field, in our DFT code (13 atoms): 1,076 s on 16 vCPUs (Intel Xeon).", "r²SCAN with spin–orbit coupling Fermi sheets at 295 K, with their orbits in a magnetic field, in our DFT code, in which at least one calculation stopped for want of memory, 2 runs: 289 to 311 s each on 16 vCPUs (AMD EPYC 9755, Intel Xeon).", "r²SCAN with spin–orbit coupling Fermi sheets at 295 K, with their orbits in a magnetic field, in our DFT code (13 atoms): 144 s on 32 vCPUs (Intel Xeon).", "r²SCAN with spin–orbit coupling Fermi sheets at 295 K, for the sum over their triangles, in our DFT code, in which at least one calculation stopped for want of memory: 253 s on 16 vCPUs (Intel Xeon).", "r²SCAN with spin–orbit coupling Fermi sheets at 295 K, for the sum over their triangles, in our DFT code (13 atoms): 171 s on 32 vCPUs (AMD EPYC)."]}